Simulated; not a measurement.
{"formula": "EuBi2O4Br", "space_group": "P4/mmm", "property": "dielectric response", "method": {"name": "r²SCAN finite displacements for the vibrations and the Born charges, by forces and Berry phases, and HSE06 perturbation theory for the electronic permittivity, at 0 K, in its magnetic order and averaged over that order's domains", "program": "dft", "known_error": "In our tests of this method on magnetic insulators in which HSE06 gave a value, most of them with a U, the electronic permittivity was typically 5% from the measured one (12 crystals, whose mean errors reached 10%), and the static one typically 7% (15, many measured at room temperature, whose mean errors reached 21%)."}, "notes": ["The indices and the reflectance, at normal incidence, hold well below the gap and above the vibrations, and the polarisability is by Clausius and Mossotti's relation. A single permittivity is a mean over directions, and the single index and the reflectance follow from the mean electronic permittivity. The principal indices are listed lowest first, and the birefringence is their spread.", "Tensors have x along a and y in the plane of a and b, and a Born tensor is that of the atom at its site's listed position, with a row for each direction of the field.", "The listed frequencies are harmonic, at Γ and transverse, with each degenerate set given once. Stability away from Γ wasn't calculated.", "The values leave out spin–orbit coupling.", "The remaining notes are on the crystal's structure and ground state.", "r²SCAN puts Eu's filled 4f levels too high, which narrows the gap of a compound of divalent Eu or closes it, and its volume can be 5% too small. It also binds trivalent Eu too weakly, by about 0.6 eV for each Eu atom beyond its usual error, in our test against measurement.", "Beside the open 4f shell of trivalent Ce, Eu or Yb, the gap in r²SCAN usually opens at the 4f levels, and was 4 to 8 times too narrow in our tests on five oxides.", "r²SCAN can choose the wrong magnetic order, or give one to a crystal that really has none."], "caution": "Some of these results are doubtful; see the notes after them.", "structure": {"cell": {"a": 3.911, "c": 9.298}, "sites": [["Eu", "1a", 0, 0, 0], ["Bi", "2h", 0.5, 0.5, 0.2702], ["O", "4i", 0, 0.5, 0.1534], ["Br", "1b", 0, 0, 0.5]], "relaxed_in": "r²SCAN", "starting_structure": "a measured one from the Crystallography Open Database"}, "values": {"static_permittivity": 23.6, "electronic_permittivity": 5.23, "ionic_permittivity": 18.3, "refractive_index": 2.29, "principal_refractive_indices": [2.177, 2.34, 2.34], "birefringence": 0.163, "reflectance_below_the_gap": 0.153, "electronic_polarisability_Å3_per_formula_unit": 19.9, "static_permittivity_tensor": [[28.1, 0, 0], [0, 28.1, 0], [0, 0, 14.6]], "electronic_permittivity_tensor": [[5.47, 0, 0], [0, 5.47, 0], [0, 0, 4.74]], "born_charges_e": [{"site": "Eu", "mean": 3.78, "tensor": [[3.44, 0, 0], [0, 3.44, 0], [0, 0, 4.45]]}, {"site": "Bi", "mean": 4.41, "tensor": [[5.12, 0, 0], [0, 5.12, 0], [0, 0, 3.01]]}, {"site": "O", "mean": -2.68, "tensor": [[-3.77, 0, 0], [0, -2.13, 0], [0, 0, -2.13]]}, {"site": "Br", "mean": -1.91, "tensor": [[-1.88, 0, 0], [0, -1.88, 0], [0, 0, -1.96]]}], "infrared_active_frequencies_cm-1": [66, 81, 110, 191, 282, 415, 441], "permittivity_that_each_adds": [7.16, 2.44, 1.07, 0.01, 6.49, 0.84, 0.34], "other_optical_frequencies_cm-1": [56, 118, 267, 314, 397, 439, 523], "highest_polar_longitudinal_frequency_cm-1": 524}, "ground_state": {"method": "r²SCAN", "program": "dft", "energy_above_hull_meV_per_atom": 0, "magnetic_order": "antiferromagnetic"}, "notes_on_the_results": {"notes": ["Those differ slightly, which adds to the error of any difference between the runs, and can by itself fail a check.", "Perturbation theory here doesn't take r²SCAN with spin, so the electronic permittivity is HSE06's, on the same structure. The field's k-mesh was a little too coarse. So HSE06's response is corrected by half of the change that PBEsol+U shows from that mesh to a converged one, since HSE06's electronic permittivity changed by about that share in our tests. Uncorrected, the mean electronic permittivity is 5.18. In our tests HSE06's electronic permittivity was 5% below the measured one in MnO, but 20 and 51% above it in two compounds of Eu.", "Of the 18.3 that the ions add to the mean permittivity, 7.16 comes from the vibration at 66 cm⁻¹ (kinetic energy 87% Br and 12% Bi), 6.49 from that at 282 cm⁻¹ (88% O) and 2.44 from that at 81 cm⁻¹ (86% Br). The polar vibrations' mean frequency, weighted by what each adds and taken over inverse squares, is 92 cm⁻¹.", "The lowest optical vibration's kinetic energy is 96% Bi, and the highest one's 95% O.", "Where the gap without exact exchange is narrow or closed, as it is here, HSE06's electronic permittivity can be far off.", "The structure's symmetry forbids piezoelectricity.", "For comparison, the crystal was relaxed again and calculated wholly in PBEsol, with a U of 8.8 eV on Eu. Its volume there is 2.5% smaller. Its gap on the k-mesh is then 1.16 eV. That gives a mean electronic permittivity of 6.18 and a static one of 25.3, with the lowest vibration at 57 cm⁻¹. That relaxation, and any run in PBEsol with phonons or Berry phases, count in this record's times, but not in its values.", "The remaining notes are on the crystal's structure and ground state.", "Its Eu has a moment of about 6 μB, which marks it as trivalent, or nearly so. The real trivalent ion has no moment in its ground state, since its orbital moment, which is left out here, cancels its spin. r²SCAN also puts its one empty majority-spin 4f level at or just above the Fermi level, which closes any real gap or makes it far too narrow."]}, "run_times": {"this_property": ["r²SCAN finite-difference Γ-point phonons with their ground state (16 atoms, 128 k-points, spin-polarised): 4.7 min on 16 vCPUs (AMD EPYC).", "r²SCAN single point with Berry-phase polarisation, 14 runs (16 atoms, 250 k-points, spin-polarised): 15 to 82 s each on 16 vCPUs (AMD EPYC), summing to 11 min.", "HSE06 single point (16 atoms, 32 k-points, spin-polarised): 25 s on 16 vCPUs (AMD EPYC).", "HSE06 DFPT permittivity and Born charges with their ground state (16 atoms, 32 k-points, spin-polarised): 39 min on 32 vCPUs (AMD EPYC).", "PBEsol+U single point, 7 runs (16 atoms, spin-polarised): from 7 s (18 k-points, light settings) to 38 s (128 k-points) on 4 vCPUs (AMD EPYC), summing to 97 s.", "PBEsol+U search for the lowest filling of the orbitals, 3 runs (16 atoms, 12 k-points, spin-polarised, light settings): 7 to 30 s each on 4 vCPUs (AMD EPYC), summing to 45 s.", "PBEsol+U single point with band energies, 4 runs (16 atoms, 128 k-points, spin-polarised): from 12 s (bands at 16 k-points) to 18 s (bands at 65 k-points) on 16 vCPUs (AMD EPYC), summing to 58 s.", "PBEsol+U DFPT permittivity and Born charges with their ground state (16 atoms, 32 k-points, spin-polarised): 1.9 min on 16 vCPUs (AMD EPYC).", "PBEsol+U DFPT permittivity and Born charges with their ground state (16 atoms, 80 k-points, further k-points of its own for the field's response, spin-polarised): 2.2 min on 16 vCPUs (AMD EPYC).", "PBEsol+U relaxation (16 atoms, 32 k-points, spin-polarised, 6 steps): 27 s on 4 vCPUs (AMD EPYC).", "PBEsol+U relaxation (16 atoms, 128 k-points, spin-polarised, 2 steps): 15 s on 16 vCPUs (AMD EPYC).", "PBEsol+U DFPT Γ-point phonons, permittivity and Born charges with their ground state (16 atoms, 80 k-points, spin-polarised): 50 min on 16 vCPUs (AMD EPYC).", "Together these used 40 vCPU-hours."]}}